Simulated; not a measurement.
{"formula": "C14H13BrO4", "space_group": "P-1", "property": "electric field gradients and quadrupole couplings", "method": {"name": "r²SCAN+rVV10", "program": "dft", "known_error": "In our tests on 74 crystals, 83 quadrupole couplings of various elements lay typically 10% from the measured ones, and within 25% four times in five, though small ones can be far off."}, "notes": ["The gradients are for atoms at rest. Vzz is the tensor's principal value of largest size. A coupling is the size of eQVzz/h, for the isotope's tabulated quadrupole moment Q (Stone, IAEA, INDC(NDS)-0833, 2021). A site's number counts its element's sites in the structure's order.", "Our tests had no ²H. Where water or a CH₃, NH₃ or NH₄ group turns, a measured coupling is an average, and can be far smaller.", "The remaining notes are on the crystal's structure and ground state.", "In a crystal of molecules, the gap in r²SCAN+rVV10 was typically 35 to 45% narrower than by G₀W₀ in our tests."], "caution": "Some of these results are doubtful; see the notes after them.", "structure": {"cell": {"a": 7.776, "b": 7.864, "c": 11.927, "alpha": 81.09, "beta": 77.59, "gamma": 61.87}, "sites": [["C", "2i", 0.0243, 0.4111, 0.1373], ["C", "2i", 0.2106, 0.398, 0.1622], ["C", "2i", 0.2094, 0.5029, 0.2557], ["C", "2i", 0.2114, 0.4925, 0.3676], ["C", "2i", 0.2234, 0.5926, 0.142], ["C", "2i", 0.2248, 0.6337, 0.4266], ["C", "2i", 0.2365, 0.5992, 0.5441], ["C", "2i", 0.2282, 0.8026, 0.3701], ["C", "2i", 0.2548, 0.7268, 0.6034], ["C", "2i", 0.2473, 0.9307, 0.4281], ["C", "2i", 0.2614, 0.8904, 0.5443], ["C", "2i", 0.2639, 0.9318, 0.9329], ["C", "2i", 0.3214, 0.3961, 0.8421], ["C", "2i", 0.3923, 0.2123, 0.1347], ["H", "2i", 0.0923, 0.7145, 0.1159], ["H", "2i", 0.148, 0.8921, 0.9317], ["H", "2i", 0.2035, 0.3701, 0.4207], ["H", "2i", 0.2319, 0.4704, 0.5893], ["H", "2i", 0.2147, 0.8364, 0.2798], ["H", "2i", 0.2649, 0.6999, 0.6941], ["H", "2i", 0.2512, 0.0595, 0.383], ["H", "2i", 0.2544, 0.0507, 0.8701], ["H", "2i", 0.2581, 0.9712, 1.0177], ["H", "2i", 0.323, 0.5256, 0.8624], ["H", "2i", 0.3449, 0.2916, 0.9159], ["H", "2i", 0.3632, 0.5856, 0.0968], ["H", "2i", 0.4332, 0.3296, 0.7688], ["O", "2i", 0.0178, 0.3093, 0.0736], ["O", "2i", 0.1349, 0.4432, 0.81], ["O", "2i", 0.3938, 0.056, 0.1483], ["O", "2i", 0.4469, 0.7605, 0.9029], ["Br", "2i", 0.288, 0.0637, 0.6255]], "relaxed_in": "r²SCAN+rVV10", "starting_structure": "a measured one from the Crystallography Open Database"}, "values": {"sites": {"C1": {"Vzz_1e21_V_per_m2": 3.25, "asymmetry": 0.98}, "C2": {"Vzz_1e21_V_per_m2": -2.13, "asymmetry": 0.8}, "C3": {"Vzz_1e21_V_per_m2": -1.48, "asymmetry": 0.53}, "C4": {"Vzz_1e21_V_per_m2": 2.33, "asymmetry": 0.27}, "C5": {"Vzz_1e21_V_per_m2": 2.55, "asymmetry": 0.15}, "C6": {"Vzz_1e21_V_per_m2": 2.56, "asymmetry": 0.39}, "C7": {"Vzz_1e21_V_per_m2": 2.91, "asymmetry": 0.05}, "C8": {"Vzz_1e21_V_per_m2": 2.85, "asymmetry": 0.04}, "C9": {"Vzz_1e21_V_per_m2": 2.48, "asymmetry": 0.23}, "C10": {"Vzz_1e21_V_per_m2": 2.64, "asymmetry": 0.24}, "C11": {"Vzz_1e21_V_per_m2": -3.52, "asymmetry": 0.68}, "C12": {"Vzz_1e21_V_per_m2": 5.34, "asymmetry": 0.02}, "C13": {"Vzz_1e21_V_per_m2": 5.13, "asymmetry": 0.05}, "C14": {"Vzz_1e21_V_per_m2": 3.17, "asymmetry": 1.0}, "H1": {"Vzz_1e21_V_per_m2": 2.86, "asymmetry": 0.07, "isotope": "2H", "quadrupole_coupling_size_MHz": 0.197, "highest_NQR_line_MHz": 0.151}, "H2": {"Vzz_1e21_V_per_m2": 2.72, "asymmetry": 0.09, "isotope": "2H", "quadrupole_coupling_size_MHz": 0.188, "highest_NQR_line_MHz": 0.145}, "H3": {"Vzz_1e21_V_per_m2": 2.81, "asymmetry": 0.08, "isotope": "2H", "quadrupole_coupling_size_MHz": 0.194, "highest_NQR_line_MHz": 0.149}, "H4": {"Vzz_1e21_V_per_m2": 2.85, "asymmetry": 0.07, "isotope": "2H", "quadrupole_coupling_size_MHz": 0.197, "highest_NQR_line_MHz": 0.151}, "H5": {"Vzz_1e21_V_per_m2": 2.87, "asymmetry": 0.05, "isotope": "2H", "quadrupole_coupling_size_MHz": 0.199, "highest_NQR_line_MHz": 0.151}, "H6": {"Vzz_1e21_V_per_m2": 2.93, "asymmetry": 0.07, "isotope": "2H", "quadrupole_coupling_size_MHz": 0.202, "highest_NQR_line_MHz": 0.155}, "H7": {"Vzz_1e21_V_per_m2": 2.92, "asymmetry": 0.07, "isotope": "2H", "quadrupole_coupling_size_MHz": 0.202, "highest_NQR_line_MHz": 0.155}, "H8": {"Vzz_1e21_V_per_m2": 2.78, "asymmetry": 0.1, "isotope": "2H", "quadrupole_coupling_size_MHz": 0.192, "highest_NQR_line_MHz": 0.148}, "H9": {"Vzz_1e21_V_per_m2": 2.66, "asymmetry": 0.09, "isotope": "2H", "quadrupole_coupling_size_MHz": 0.184, "highest_NQR_line_MHz": 0.142}, "H10": {"Vzz_1e21_V_per_m2": 2.71, "asymmetry": 0.1, "isotope": "2H", "quadrupole_coupling_size_MHz": 0.187, "highest_NQR_line_MHz": 0.145}, "H11": {"Vzz_1e21_V_per_m2": 2.76, "asymmetry": 0.09, "isotope": "2H", "quadrupole_coupling_size_MHz": 0.191, "highest_NQR_line_MHz": 0.148}, "H12": {"Vzz_1e21_V_per_m2": 2.86, "asymmetry": 0.05, "isotope": "2H", "quadrupole_coupling_size_MHz": 0.197, "highest_NQR_line_MHz": 0.15}, "H13": {"Vzz_1e21_V_per_m2": 2.76, "asymmetry": 0.11, "isotope": "2H", "quadrupole_coupling_size_MHz": 0.191, "highest_NQR_line_MHz": 0.148}, "O1": {"Vzz_1e21_V_per_m2": -14.5, "asymmetry": 0.06, "isotope": "17O", "quadrupole_coupling_size_MHz": 8.99, "highest_NQR_line_MHz": 2.69}, "O2": {"Vzz_1e21_V_per_m2": 15.8, "asymmetry": 0.4, "isotope": "17O", "quadrupole_coupling_size_MHz": 9.81, "highest_NQR_line_MHz": 2.86}, "O3": {"Vzz_1e21_V_per_m2": -14.7, "asymmetry": 0.05, "isotope": "17O", "quadrupole_coupling_size_MHz": 9.1, "highest_NQR_line_MHz": 2.73}, "O4": {"Vzz_1e21_V_per_m2": 15.6, "asymmetry": 0.36, "isotope": "17O", "quadrupole_coupling_size_MHz": 9.63, "highest_NQR_line_MHz": 2.82}, "Br": {"Vzz_1e21_V_per_m2": 72.9, "asymmetry": 0.06, "Vzz_axis": "towards a neighbouring C", "isotope": "79Br", "quadrupole_coupling_size_MHz": 544, "highest_NQR_line_MHz": 272}}}, "ground_state": {"method": "r²SCAN+rVV10", "program": "dft", "energy_above_hull_meV_per_atom": 273, "magnetic_order": "none"}, "notes_on_the_results": {"notes": ["By Löwdin's projections, Br's p orbital along the axis of Vzz holds 1.21 electrons, and the two across it 1.94 each on average. These counts move charge from anions to cations, so they compare only between sites with like neighbours, and to about 0.03 electron. In our tests such counts followed large changes of a gradient, but not always those of about 10%.", "Where the asymmetry is near 1, Vzz's sign and axis say little.", "The remaining notes are on the crystal's structure and ground state.", "Its volume ends 7% smaller than in the measured structure from which it began. The calculation leaves out thermal and zero-point expansion."]}, "run_times": {"this_property": ["r²SCAN+rVV10 single point with electric field gradients (64 atoms, 75 k-points): 30 s on 16 vCPUs (AMD EPYC).", "r²SCAN+rVV10 single point (64 atoms, 75 k-points): 43 s on 16 vCPUs (AMD EPYC).", "Together these used 19 vCPU-minutes."]}}